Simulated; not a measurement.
{"step": "Rh(cyclo[CCH2CH2CHCHCH2CH2CH])(acac)* → Rh(acac)* + cyclo[CCH2CH2CHCHCH2CH2CH]*", "abbreviations": {"acac": "acetylacetonate, C5H7O2"}, "face": "Rh(211)", "about": "Part of a network of reactions for the thermal atomic layer deposition of Rh on itself. The slab was cut from the crystal at rev-vdW-DF2's lattice (a = 3.811 Å), and is 8.4 Å thick, with its lowest 50% of atoms held. It has (111) terraces three atoms wide, between (100) steps. In rev-vdW-DF2's tests of this slab with Cl, CO and an adatom, a finer k-mesh than the energies' moved an energy of adsorption by up to 0.02 eV (1.3%), a wider cell (where the site was the same) by 0.006 eV (0.4%), and more held layers by 0.03 eV (1.7%), where the percentages are of those energies' mean size. The clean slab has no moment in rev-vdW-DF2, but r²SCAN+rVV10 has a magnetic state that is 2 meV an atom lower, which isn't used.", "method": "Plane-wave PAW DFT in our DFT code. rev-vdW-DF2 made the structures and vibrations, from starts that learned potentials proposed, and r²SCAN+rVV10, optB88-vdW and RPBE are single points on those structures. optB88-vdW is close kin to rev-vdW-DF2, so their agreement shows little, and RPBE has no dispersion, so it binds large fragments too weakly. A star marks what is adsorbed. Each fragment is alone in its cell on a clean face, where a film that grows is crowded and rough. Energies are electronic, with no zero-point energy unless they say so. The slab is Rh120, with its lowest 60 atoms held, in a cell of 1.78 nm² by 27.5 Å, with a dipole correction. Its k-mesh is 2×2 shifted for structures and 2×2 shifted for energies, which are extrapolated from a Gaussian smearing of 0.2 eV. Each energy had a search for lower electronic states. rev-vdW-DF2's also tested for a magnet, and the other methods have spin only where it found one. Wavenumbers are with the slab held still, so by the reduced mass the stretch of a bond to one of its atoms is too low, by up to about half where that atom is much the lighter. Reactants and products are each at their lowest found, and apart, from runs that aren't among those timed here. Atoms count as bonded within 1.22 times the sum of their covalent radii plus 0.1 Å, and hollows of different stacking aren't told apart.", "search": "The learned potential PET-MAD began 32 scans, and refined the lowest, which it also tried at 24 other places. Another learned potential climbed from 32 copies of the lowest tops. A second search began from a low pose of Rh(cyclo[CCH2CH2CHCHCH2CH2CH])(acac)* that DFT had relaxed. DFT tried 3 of the lowest paths, and a lower one may exist. Moves between sites and conformers are taken to be faster than the step. One calculator jumped between all these structures, which is the likely cause of any warning on its trajectory's energy.", "known_errors": ["Against 15 barriers of small molecules on Ru, Rh, Ir and NiAl, derived from measurements (three are those of functionals that match molecular beams, one of them RPBE), the mean absolute error was 0.41 eV (46% of the mean size) in rev-vdW-DF2, 0.50 (55%) in r²SCAN+rVV10, 0.35 (39%) in optB88-vdW and 0.16 (18%) in RPBE. On average rev-vdW-DF2 put the 7 from the gas 0.56 eV (77%) too low, the 5 splittings on the surface 0.29 eV (31%) too low and the 3 recombinations 0.28 eV (22%) too high. In rev-vdW-DF2, 29 differences between them of over 0.2 eV (0.87 on average) were 58% off, and 86% had the right sign. So rev-vdW-DF2 missed our pass mark (0.2 eV and 25%, with differences under 50% off and 85% right in sign). RPBE met it. Trends between faces are barely tested. No measured case had a halogen, a precursor or a large ligand, or was on Mo or a silicide.", "In all 26 whole reactions that were checked against tabulated enthalpies (of metal halides, carbonyls and RuO₄), all four methods put the way from the gaseous precursor to the film too far uphill, by a mean 1.6 to 1.9 eV a molecule (47% to 57% of the mean size). Their spread doesn't show this error, and how it's shared among the steps is unknown.", "A random 162 steps were searched again on PET-MAD alone, about three times as hard and from another seed. In rev-vdW-DF2 its top was over 0.1 eV lower (about 14% of a typical barrier) in 24, and that much higher in 11. Only 10 of the lower ones were converged saddles that lead to the products, and those were at most 0.5 eV lower.", "As a test of the program alone, VASP made r²SCAN+rVV10 single points on the same structures for 1099 steps of smaller fragments without spin. Its barriers differed from our DFT code's by a mean 0.004 eV (0.6% of their mean size), and by at most 0.03."], "outcome": "The top is a saddle that was converged on DFT's forces, with a negative curvature along its mode. DFT relaxations from its two sides gave the structures before and after it. Those could stop at 0.05 eV/Å, so either may be a shelf and no true minimum.", "top_above_the_reactants_eV": {"rev-vdW-DF2": 0.07, "r²SCAN+rVV10": 0.08, "optB88-vdW": 0.06, "RPBE": 0.04, "range": "0.04 eV, of values near zero (0.02 eV without RPBE)"}, "reaction_energy_eV": {"rev-vdW-DF2": -0.37, "r²SCAN+rVV10": -0.42, "optB88-vdW": -0.36, "RPBE": -0.62, "range": "0.26 eV, 59% of their mean size (0.06 eV without RPBE)", "signs": "agree"}, "rates": {"about": "By transition-state theory, at kT/h over the highest in free energy of the top and the two sides, with no tunnelling, diffusion or count of equivalent paths. Where two fragments meet, a constant is per site, and is to be multiplied by both coverages. The adsorbate's atoms vibrate harmonically on a rigid slab, with imaginary modes and those under 50 cm⁻¹ raised to that, which understates the entropy of what is loosely bound.", "°C": [200, 300, 400], "forward": {"rev-vdW-DF2_zero_point_change_to_the_top_eV": 0.0, "rev-vdW-DF2_prefactor_over_the_top_at_300_°C_per_s": "3.6e+12", "log10_rate_constant_per_s": {"rev-vdW-DF2": [11.8, 11.9, 12.0], "r²SCAN+rVV10": [11.7, 11.9, 12.0], "optB88-vdW": [11.9, 12.1, 12.1], "RPBE": [12.2, 12.3, 12.3], "range": [0.5, 0.4, 0.3], "range_without_RPBE": [0.2, 0.2, 0.1]}}, "backward": {"rev-vdW-DF2_zero_point_change_to_the_top_eV": -0.03, "rev-vdW-DF2_prefactor_over_the_top_at_300_°C_per_s": "2.3e+12", "log10_rate_constant_per_s": {"rev-vdW-DF2": [8.0, 8.8, 9.3], "r²SCAN+rVV10": [7.4, 8.3, 8.9], "optB88-vdW": [8.2, 9.0, 9.5], "RPBE": [5.7, 6.9, 7.8], "range": [2.5, 2.1, 1.7], "range_without_RPBE": [0.8, 0.7, 0.6]}}}, "in_rev-vdW-DF2": {"apart": {"Rh(cyclo[CCH2CH2CHCHCH2CH2CH])(acac)*": "Rh to 5 Rh; C to 1 Rh (×5); O to 1 Rh; C to 2 Rh (×2); H to 1 Rh", "Rh(acac)*": "Rh to 5 Rh; C to 1 Rh (×2); O to 1 Rh", "cyclo[CCH2CH2CHCHCH2CH2CH]*": "C to 2 Rh (×3); H to 1 Rh (×2); C to 1 Rh"}, "along_the_path": {"before": {"eV_against_the_top_on_the_structures_mesh": -0.07, "parting_Rh1–C16_Å": 2.13, "bonded": "Rh to 5 Rh; C to 1 Rh (×5); O to 1 Rh; C to 2 Rh (×2); H to 1 Rh"}, "top": {"eV_against_the_top_on_the_structures_mesh": 0.0, "parting_Rh1–C16_Å": 2.47, "bonded": "Rh to 5 Rh; C to 1 Rh (×5); O to 1 Rh; C to 2 Rh (×2); H to 1 Rh"}, "after": {"eV_against_the_top_on_the_structures_mesh": -0.08, "parting_Rh1–C16_Å": 3.02, "bonded": "Rh to 5 Rh; C to 1 Rh (×5); O to 1 Rh; C to 2 Rh (×2); H to 1 Rh"}}, "at_the_top": {"bonds_to_the_slab_Å": {"Rh1–Rh(s)": [2.53, 2.63, 2.63, 2.63, 2.71], "C6–Rh(s)": [2.25], "C8–Rh(s)": [2.14], "C10–Rh(s)": [2.16], "O15–Rh(s)": [2.05], "C16–Rh(s)": [2.03, 2.47], "C17–Rh(s)": [2.32, 2.33], "H18–Rh(s)": [1.85], "C25–Rh(s)": [2.14], "C27–Rh(s)": [2.2]}, "own_bonds_Å": {"C2–C6": 1.52, "Rh1–O7": 2.03, "C6–O7": 1.34, "C6–C8": 1.48, "C8–C10": 1.46, "C10–C11": 1.51, "C10–O15": 1.34, "Rh1–C16": 2.47, "C16–C17": 1.43, "C17–H18": 1.16, "C17–C19": 1.53, "C19–C22": 1.54, "C22–C25": 1.51, "C25–C27": 1.42, "C27–C29": 1.53, "C16–C32": 1.51, "C29–C32": 1.56}, "bader_charge_e": -0.68, "bader_charges_e": {"Rh1": 0.29, "C2": 0.02, "C6": 0.57, "O7": -1.02, "C8": -0.1, "C10": 0.57, "C11": 0.03, "O15": -1.0, "C16": -0.19, "C17": -0.15, "C19": 0.05, "C22": 0.04, "C25": -0.09, "C27": -0.11, "C29": 0.04, "C32": 0.03}, "work_function_eV": {"clean": 5.14, "with_it": 4.4}, "d_band_centre_of_the_bonded_atoms_when_clean_eV": -1.72, "largest_move_of_a_slab_atom_Å": 0.21, "wavenumbers_cm-1": "106i 60 64 66 99 105 114 132 142 152 155 167 174 177 185 224 237 239 278 279 284 286 315 341 369 384 429 455 476 502 523 524 540 569 657 666 739 751 781 800 815 827 836 848 859 910 936 949 959 965 972 982 987 996 1035 1084 1118 1131 1152 1165 1186 1198 1201 1206 1223 1253 1264 1278 1303 1307 1326 1336 1344 1345 1370 1399 1403 1409 1409 1421 1423 1425 1436 1449 2293 2697 2887 2890 2908 2923 2924 2935 2949 2976 2985 2997 3003 3007 3017 3018 3037 3053", "structure_Å": "Rh1 0.00 0.00 0.80; C2 -2.40 -1.88 2.96; H3 -2.27 -2.26 3.99; H4 -3.32 -2.32 2.55; H5 -2.51 -0.79 3.00; C6 -1.15 -2.22 2.16; O7 -0.15 -1.33 2.32; C8 -0.69 -3.61 1.93; H9 0.40 -3.69 1.84; C10 -1.38 -4.88 2.07; C11 -2.74 -5.09 2.70; H12 -3.14 -6.06 2.37; H13 -2.64 -5.10 3.80; H14 -3.47 -4.31 2.42; O15 -0.64 -6.00 1.96; C16 2.41 0.10 1.33; C17 2.87 -1.24 1.47; H18 2.11 -2.00 1.05; C19 3.47 -1.80 2.75; H20 3.08 -1.22 3.60; H21 3.11 -2.83 2.89; C22 5.01 -1.81 2.75; H23 5.36 -2.75 2.25; H24 5.40 -1.89 3.78; C25 5.65 -0.65 2.02; H26 6.71 -0.80 1.77; C27 5.20 0.70 2.07; H28 5.96 1.45 1.83; C29 4.08 1.18 3.00; H30 4.14 0.61 3.94; H31 4.29 2.23 3.26; C32 2.63 1.11 2.44; H33 2.33 2.11 2.07; H34 1.93 0.86 3.26; Rh(s) 0.31 -1.20 -1.41; Rh(s) -0.22 1.49 -1.36; Rh(s) 2.13 0.61 -0.62; Rh(s) -1.90 -1.68 0.11; Rh(s) -2.39 1.02 0.04; Rh(s) -1.38 -4.26 0.00; Rh(s) -0.80 -6.90 0.12; Rh(s) 4.57 -0.30 0.21; Rh(s) 2.75 -2.11 -0.69"}}, "notes": ["Whatever has over nine atoms other than H is in a wider cell than the rest. Each energy is taken against its own cell's clean slab."], "doubts": ["Some of these results are doubtful; see the notes after them."], "notes_on_the_results": {"doubts": ["Rh(cyclo[CCH2CH2CHCHCH2CH2CH])(acac)* has a ring that lies on the slab, and holds its Rh by only one carbon, so it's well on the way to splitting."]}, "run_times": ["a search for a fragment's poses with the learned potential PET-MAD (154 atoms): 1,413 s on 16 vCPUs (AMD EPYC).", "a search for a step's saddles with the learned potential PET-MAD, 2 runs (154 atoms): 3,256 to 6,153 s each on 16 vCPUs (AMD EPYC, Intel Xeon).", "rev-vdW-DF2 search for a saddle and its ends in our DFT code, with the learned potential PET-MAD choosing the steps, 2 runs (154 atoms): 2,356 to 3,177 s each on 16 vCPUs (AMD EPYC, Intel Xeon).", "rev-vdW-DF2 relaxation of a slab in our DFT code (120 atoms): 124 s on 16 vCPUs (AMD EPYC).", "rev-vdW-DF2 single point on a slab in our DFT code, with a search for lower electronic states, 3 runs (120 to 154 atoms): 92 to 1,126 s each on 16 vCPUs (AMD EPYC, Intel Xeon).", "r²SCAN+rVV10 single point on a slab in our DFT code, with a search for lower electronic states, 2 runs (120 to 154 atoms): 231 to 430 s each on 16 vCPUs (AMD EPYC, Intel Xeon).", "optB88-vdW single point on a slab in our DFT code, with a search for lower electronic states, 2 runs (120 to 154 atoms): 111 to 150 s each on 16 vCPUs (AMD EPYC).", "RPBE single point on a slab in our DFT code, with a search for lower electronic states, 2 runs (120 to 154 atoms): 76 to 122 s each on 16 vCPUs (AMD EPYC).", "searches for saddles and their ends with a learned potential, and not DFT (154 atoms): 61 s on one shared H100.", "rev-vdW-DF2 force constants of an adsorbate by finite differences in our DFT code, 6 runs (154 atoms): 1,854 to 4,968 s each on 16 vCPUs (AMD EPYC, Intel Xeon)."]}